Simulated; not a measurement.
{"subject": "InAs with N on 1.56% of the As sites (2.8×10²⁰ cm⁻³)", "series": ["Dopants on 1.56% of the As sites of InAs (2.8×10²⁰ cm⁻³)", "N on As in InAs"], "host": {"name": "InAs", "space_group": "F-43m", "conventional_vectors_ang": {"a": [6.082, 0.0, 0.0], "b": [0.0, 6.082, 0.0], "c": [0.0, 0.0, 6.082]}, "about": "Its lattice was relaxed beforehand in our DFT code, with r²SCAN+rVV10.", "conduction_edge_at": "Γ", "valence_edge_at": "Γ"}, "cell": {"about": "One neutral dopant in a periodic cell with the undoped lattice, so the dopants form an ordered array, all of them substitutional, with no pairs, clusters or compensating defects. It doesn't show whether so much can be dissolved, or how much of it would be active in a real sample. In particular, one neutral dopant can't form a negative DX centre by taking another's electron.", "formula": "In64As63N", "nearest_dopants_apart_ang": 17.2, "vectors_ang": [[0.0, 12.165, 12.165], [12.165, 0.0, 12.165], [12.165, 12.165, 0.0]]}, "structure": {"method": "r²SCAN in VASP 6.6.1 (our patched build), on a k-mesh of 3×3×3, through Γ, with our own optimiser. PBEsol first relaxed 6 starts with no symmetry in a cell of 64 atoms: the dopant on its site, with its neighbours moved out or in, with a bond broken in either of two ways, and shaken. r²SCAN then relaxed the lowest few there, each with the symmetry that it nearly had, and the best once more with no symmetry and a bond stretched. The lowest, and up to three others that might be lower at this concentration, were then relaxed in this cell. A form with less symmetry is taken only if it's lower by about 0.03 eV. In r²SCAN, a dopant whose valence differs from the replaced atom's began with a moment, and unless one is given lost it, or was lower without it. A hybrid's own relaxation, which wasn't run, might trap a carrier that this leaves free.", "site": "As site, beside 4 In", "point_group": "-43m", "keeps_the_site's_symmetry": true, "dopant's_move_ang": 0.0, "bonds_ang": ["In 2.258", "In 2.258", "In 2.258", "In 2.258"], "the_replaced_atom's_bonds_ang": ["In 2.634", "In 2.634", "In 2.634", "In 2.634"], "atoms_near_the_dopant_ang": ["N 0.000 0.000 0.000", "In -1.304 1.304 1.303", "In 1.304 -1.304 1.303", "In -1.304 -1.304 -1.304", "In 1.303 1.303 -1.304", "As 2.967 2.967 -0.010", "As -2.967 -2.967 -0.010", "As 2.967 -0.010 2.967", "As 0.010 -2.967 2.967", "As -2.967 -0.010 -2.967", "As 0.010 2.967 -2.967", "As -0.010 2.967 2.967", "As -2.967 0.010 2.967", "As -2.967 2.967 0.010", "As -0.010 -2.967 -2.967", "As 2.967 0.010 -2.967", "As 2.967 -2.967 0.010"]}, "lattice_strain": {"method": "r²SCAN in VASP 6.6.1 (our patched build): the doped cell's stress, less the undoped cell's and corrected for the plane waves' cutoff and the forces left on its atoms, over the host's stiffness. This is the strain that would free the cell, to first order, averaged over the dopant's orientations. It includes the free carriers' own effect. The bands below are at the undoped lattice, and the gap's further change is the undoped host's under this strain, in r²SCAN.", "known_error": "Against measured lattices, for 17 dopants in Si, Ge, diamond, GaAs, GaSb and two oxides, the median error in the strain over the dopants' density was 0.25 Å³, or 9%, with every sign right, which passed our check. In those oxides, Nb's in SrTiO₃ was 1% too large, and Sn's in In₂O₃ 37% too small. It has no layered host.", "mean_linear_strain_percent": -0.282, "linear_strain_over_the_dopants'_density_ang3": -10.17, "gap's_further_change_eV": 0.047}, "bands": {"method": "Each method is a self-consistent run in VASP 6.6.1 (our patched build) on the structure above, with a Gaussian smearing of 0.08 eV and no spin–orbit coupling. Our own script unfolds its orbitals by projecting them on the host's Bloch states. A doped cell's band edge is where most of the weight of the host's edge state has gone, so the dopant's own states may lie in the gap beyond it. Where the dopant splits degenerate states, an edge or valley is the mean of those that fold onto one k-point of the cell. Changes are from the same cell with no dopant, and an edge's own shift is against the mean potential at the cores of the host's atoms beyond the dopant's neighbours. A share on an atom is that of the weight within all the atoms' spheres. Carriers count as free where over half of their orbital (or 35%, if that gives a whole number of them) lies on the host's few states nearest the edge, or nearly all on its nearest dozen, and the edge itself holds some. Two filled orbitals that share one such state evenly count as one. The plane waves reach 430 eV, with the PAW files As_GW, In_d_GW and N_GW.", "known_error": "For 11 isovalent dopants in tetrahedral hosts and In₂O₃, HSE06's change of gap, with the lattice free, always had the measured sign, and a median error of 0.02 eV, or 18% (15 to 34% in the meta-GGAs). It missed our check on the differences between one host's dopants. In our tests on F in ZnO and Al in Si, a cutoff of 620 eV with finer grids moved the meta-GGAs' change of gap, Fermi level and mass by at most 1%. For Al in 54 atoms of Si, a finer k-mesh moved HSE06's by 3%, 1% and under 1%. The array's shape matters. For 147 dopants in two shapes of cell, scaled to one concentration, r²SCAN's change of gap differed by a median of 0.012 eV (28% of it), and for one in ten by over 0.04 eV, or more than its own size. ", "r²SCAN, a meta-GGA": {"k_mesh": "3×3×3, through Γ", "spin": "It was run without spin.", "outcome": "It adds no carriers of its own, but the cell has no gap, and so is a semimetal.", "gap_change_eV": -0.169, "conduction_edge": {"shift_eV": -0.183, "weight_kept_percent": 87, "on_the_dopant_percent": 1.9, "split_between": [{"shift_eV": -0.183, "weight_percent": 86}, {"shift_eV": 0.782, "weight_percent": 11}]}, "valence_edge": {"shift_eV": -0.014, "weight_kept_percent": 97, "on_the_dopant_percent": 0.6}, "notes": ["The conduction edge has fallen below the valence edge, so the gap is inverted."]}, "TASK, a meta-GGA made for band gaps": {"k_mesh": "3×3×3, through Γ", "spin": "It was run without spin.", "outcome": "It gives no free carriers.", "gap_change_eV": -0.206, "conduction_edge": {"shift_eV": -0.22, "weight_kept_percent": 84, "on_the_dopant_percent": 2.7, "split_between": [{"shift_eV": -0.22, "weight_percent": 83}, {"shift_eV": 0.722, "weight_percent": 14}]}, "valence_edge": {"shift_eV": -0.014, "weight_kept_percent": 97, "on_the_dopant_percent": 0.6}}, "LAK, a meta-GGA made for gaps and bonding": {"k_mesh": "3×3×3, through Γ", "spin": "It was run without spin.", "outcome": "It gives no free carriers.", "gap_change_eV": -0.212, "conduction_edge": {"shift_eV": -0.223, "weight_kept_percent": 81, "on_the_dopant_percent": 2.5, "split_between": [{"shift_eV": -0.223, "weight_percent": 81}, {"shift_eV": 0.642, "weight_percent": 16}]}, "valence_edge": {"shift_eV": -0.011, "weight_kept_percent": 97, "on_the_dopant_percent": 0.6}}, "no_result": {"HSE06": "It wasn't run in this cell."}}, "run_times": ["PBEsol relaxation of a doped cell in VASP, 6 runs (64 atoms): 207 to 400 s each on 16 vCPUs (AMD EPYC, Intel Xeon).", "r²SCAN relaxation of a doped cell in VASP, 3 runs (64 to 128 atoms): 454 to 9,105 s each on 32 vCPUs (AMD EPYC).", "r²SCAN bands of the doped cell in VASP (128 atoms): 6,411 s on 32 vCPUs (AMD EPYC).", "r²SCAN bands of the undoped cell in VASP (128 atoms): 5,635 s on 32 vCPUs (AMD EPYC).", "TASK bands of the doped cell in VASP (128 atoms): 4,932 s on 32 vCPUs (AMD EPYC).", "TASK bands of the undoped cell in VASP (128 atoms): 7,085 s on 32 vCPUs (AMD EPYC).", "LAK bands of the doped cell in VASP (128 atoms): 9,047 s on 32 vCPUs (AMD EPYC).", "LAK bands of the undoped cell in VASP (128 atoms): 8,832 s on 32 vCPUs (AMD EPYC).", "r²SCAN stress of the doped cell in VASP (128 atoms): 12,756 s on 32 vCPUs (AMD EPYC).", "r²SCAN stress of the undoped cell in VASP (128 atoms): 8,102 s on 32 vCPUs (AMD EPYC)."]}